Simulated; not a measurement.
{"formula": "Si", "space_group": "Fd-3m", "property": "sound speeds, the Debye temperature, and rough estimates of the thermal conductivity", "method": {"name": "Christoffel's equation for sound, starting from the crystal as relaxed in vdW-DF2", "program": "VASP 6.6.1", "run_in": "vdW-DF2", "by_quantity": ["Debye temperature, longitudinal speed of sound, transverse speed of sound: vdW-DF2, from the elastic constants"], "in_general": "The elastic constants, from strained cells in the ground state's own method, give the speeds and the Debye temperature. Cahill's model gives the conductivity of a glass, and Slack's formula a rough one for the crystal, with no scattering calculated and the anharmonicity guessed from Poisson's ratio. In our test on 51 measured crystals, with r²SCAN's elastic constants, Slack's was typically off by a factor of 2.6, either way. The ground state's own program gives the stresses. Our own scripts fit the elastic constants to them, and apply the published formulas."}, "values": {"longitudinal_sound_speed_of_a_polycrystal_in_km/s": 8.62, "shear_sound_speed_of_a_polycrystal_in_km/s": 5.39, "Debye_mean_of_the_sound_speeds_in_km/s": 5.91, "highest_sound_speed_in_any_direction_in_km/s": 9.02, "lowest_sound_speed_in_any_direction_in_km/s": 4.75, "acoustic_impedance_of_a_polycrystal_in_MRayl": 18.9, "Debye_temperature_from_the_elastic_constants_in_K": 636, "least_lattice_thermal_conductivity_at_300_K_by_Cahill's_model_in_W/(m_K)": 1.11, "lattice_thermal_conductivity_at_300_K_by_Slack's_formula_in_W/(m_K)": 95.4}, "structure": {"origin_choice": 2, "cell": {"a": 5.537}, "sites": [["Si", "8a", 0.125, 0.125, 0.125]], "relaxed_in": "vdW-DF2", "starting_structure": "a measured one from the Crystallography Open Database"}, "notes_on_the_results": {"notes": ["Sound, from the elastic constants by VASP's vdW-DF2: in a polycrystal 8.62 km/s lengthwise and 5.39 in shear, from a bulk modulus of 78.1 GPa, a shear modulus of 63.8 GPa and a density of 2.20 g/cm³. Its acoustic impedance is 18.9 MRayl.", "The three waves' speeds in km/s are 8.10, 5.86 and 5.86 along a. Over all directions they range from 4.75 to 9.02.", "Debye temperature: 636 K, from a mean speed of 5.91 km/s, which is over the single crystal's directions and weights the slowest waves most.", "Cahill's model gives 1.11 W/(m K) at 300 K for the conductivity that its lattice would have as a glass, which is roughly the least that it could have.", "Slack's formula gives 95 W/(m K) at 300 K, for 2 atoms in the primitive cell and a Grüneisen parameter of 1.21, which is only guessed from Poisson's ratio, 0.18. No scattering of phonons was calculated."]}, "run_times": {"this_calculation": ["The learned potential PET-OMat, finite-difference Hessian to precondition DFT's relaxation, 2 runs (2 atoms): 8 to 9 s each on 4 vCPUs (AMD EPYC).", "VASP, vdW-DF2 relaxation in a fixed cell for the elastic constants, 2 runs (2 atoms, 11×11×11 k-mesh, 2 steps): 23 to 24 s each on 16 vCPUs (AMD EPYC).", "Together these used 14 vCPU-minutes."]}}